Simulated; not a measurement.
{"formula": "RbNdW2O8", "space_group": "C2/c", "property": "lattice thermal conductivity", "of": {"temperature_K": 300}, "method": {"name": "the phonons' Boltzmann equation with three-phonon, four-phonon and isotope scattering, and wave-like tunnelling between branches, on forces from r²SCAN", "program": "Our DFT code, phono3py 4.13 and FourPhonon 1.3, with our own scripts for the force constants", "known_error": "In our test of r²SCAN near 300 K on 44 crystals that are bonded in three dimensions, it lay typically 13% above single crystals' measured values and 50% above polycrystals', and one in ten was off by a factor of 2."}, "notes": ["The crystal is taken as perfectly ordered, and any mixing of its elements on one kind of site, as in a solid solution, would usually lower the conductivity, and greatly if their masses differ widely.", "The conductivity is a mean over directions, for the perfect lattice as it is at 0 K, whether or not that survives to this temperature.", "The force constants were fitted to the forces in 70 randomly displaced supercells, with Born charges found by perturbation theory in our DFT code with r²SCAN.", "The strongest bonds set the cubic forces' share, which says little of a loosely held atom.", "The carriers' medians are weighted by the heat that each mode carries, and that of the free path needn't be the product of the other two. These medians follow whichever modes still carry the heat, so more scattering can raise them.", "Branches are counted from the lowest at each wavevector.", "The phonons' mesh has 250 wavevectors, and a listed mode's share of the heat is that of all its equivalent wavevectors together. The modes nearest Γ also stand for the longer waves that the mesh misses, so their shares, and those of the lowest frequencies, depend on the mesh.", "Tunnelling between branches is in the conductivity, and is left out of the shares of the heat and of the medians.", "The 4f levels of Nd, which scatter phonons and hold heat in a real crystal, are left out.", "Wavevectors q are in the reciprocal axes of the conventional cell.", "Our tests of these vibrations against measurement had no crystal with a partly filled 4f shell in the core.", "The values leave out spin–orbit coupling.", "The remaining notes are on the crystal's structure and ground state.", "Nd is calculated as trivalent, with its 4f electrons held in the core, so their moment and levels are left out. Its PAW file is pslibrary's, regenerated with an added f projector that was set by agreement with VASP.", "The gap in r²SCAN is usually too narrow, but the 4f levels that are left out, above all Pr's and Tb's, can really lie inside a wide gap, and make the real one narrower still.", "The ground state's values with spin–orbit coupling are our DFT code's without it, plus the changes that VASP finds in r²SCAN, since our DFT code can't add it with our PAW files that hold 4f electrons in the core."], "structure": {"cell": {"a": 10.822, "b": 10.681, "c": 7.685, "beta": 130.58}, "sites": [["Rb", "4e", 0, 0.1974, 0.25], ["Nd", "4e", 0, 0.7729, 0.25], ["W", "8f", 0.1921, 0.4992, 0.7325], ["O", "8f", 0.0249, 0.3947, 0.9757], ["O", "8f", 0.132, 0.0751, 0.6926], ["O", "8f", 0.1869, 0.4302, 0.4366], ["O", "8f", 0.2326, 0.1563, 0.137]], "relaxed_in": "r²SCAN", "starting_structure": "a calculated one from the Materials Project"}, "values": {"conductivity_W_per_m_K": 2.8, "conductivity_by_axis_W_per_m_K": {"a": 2.7, "b": 2.5, "c": 3.1}, "principal_conductivities_W_per_m_K": [2.5, 2.7, 3.2], "isotopically_pure_conductivity_W_per_m_K": 2.8, "conductivity_in_100_nm_grains_W_per_m_K": 2.2, "conductivity_by_axis_within_one_100_nm_grain_W_per_m_K": {"a": 2.2, "b": 1.8, "c": 2.7}, "frequency_below_which_heat_is_carried_in_100_nm_grains_cm-1": {"50%": 59, "90%": 332}, "percent_of_heat_by_the_lowest_three_branches_in_100_nm_grains": 59, "lattice_thermal_diffusivity_mm2_per_s": 1.3, "isochoric_heat_capacity_MJ_per_m3_K": 2.24, "heat_carriers": {"median_free_path_nm": 19, "median_speed_km_per_s": 2.2, "median_lifetime_ps": 8.1, "percent_of_heat_capacity_that_carries_half_the_heat": 1.2}, "frequency_below_which_heat_is_carried_cm-1": {"50%": 50, "90%": 283}, "percent_of_heat_by_frequency_cm-1": {"0 to 50": 49, "50 to 100": 24, "100 to 150": 8, "150 to 200": 3, "200 to 250": 3, "250 to 300": 3, "300 to 350": 2, "350 to 400": 2, "400 to 450": 1, "over 450": 4}, "percent_of_heat_by_branch": {"1": 22, "2": 23, "3": 23, "4": 2, "5": 1, "6": 1, "7 to 72": 29}, "modes_that_carry_the_most_heat": [{"branch": 3, "at": "q = (0, 1/5, 0)", "equivalent_wavevectors": 2, "frequency_cm-1": 30, "speed_km_per_s": 4.7, "lifetime_ps": 37, "percent_of_heat": 4.2}, {"branch": 1, "at": "q = (1/5, 1/5, 0)", "equivalent_wavevectors": 4, "frequency_cm-1": 24, "speed_km_per_s": 2.2, "lifetime_ps": 59, "percent_of_heat": 3.5}, {"branch": 3, "at": "q = (1/5, 0, 0)", "equivalent_wavevectors": 2, "frequency_cm-1": 38, "speed_km_per_s": 4.5, "lifetime_ps": 21, "percent_of_heat": 3.4}, {"branch": 3, "at": "q = (1/5, 1/5, 0)", "equivalent_wavevectors": 4, "frequency_cm-1": 48, "speed_km_per_s": 4.4, "lifetime_ps": 12, "percent_of_heat": 2.9}, {"branch": 3, "at": "q = (1/5, 1/5, −1/5)", "equivalent_wavevectors": 4, "frequency_cm-1": 48, "speed_km_per_s": 3.8, "lifetime_ps": 10.0, "percent_of_heat": 1.8}, {"branch": 1, "at": "q = (1/5, 0, 0)", "equivalent_wavevectors": 2, "frequency_cm-1": 19, "speed_km_per_s": 2.6, "lifetime_ps": 32, "percent_of_heat": 1.7}, {"branch": 3, "at": "q = (0, 1/5, 1/5)", "equivalent_wavevectors": 4, "frequency_cm-1": 59, "speed_km_per_s": 3.8, "lifetime_ps": 10.0, "percent_of_heat": 1.7}, {"branch": 2, "at": "q = (1/5, 1/5, 0)", "equivalent_wavevectors": 4, "frequency_cm-1": 26, "speed_km_per_s": 2.5, "lifetime_ps": 20, "percent_of_heat": 1.6}], "heat_capacity_weighted_anharmonic_linewidth_percent_of_frequency": 1.8, "cubic_forces_at_classical_thermal_displacements_percent_of_harmonic": 15, "four_phonon_percent_of_heat_carrying_phonons_scattering": 7, "tunnelling_percent_of_conductivity": 11}, "ground_state": {"method": "r²SCAN", "program": "our DFT code", "energy_above_hull_meV_per_atom": 0, "magnetic_order_without_4f_moments": "none"}, "notes_on_the_results": {"notes": ["The direction of the lowest principal value lies along b.", "The conductivity would be 7% higher without four-phonon scattering, and unchanged in the relaxation-time approximation.", "Our own correction for the longest sound waves, which phono3py's mesh samples poorly, gives 12% of the conductivity.", "The grains' walls are taken to scatter every phonon. The conductivity in grains includes 0.30 W/(m K) of tunnelling, which was calculated again with the walls' scattering added to the modes' widths. The values by axis within one grain include tunnelling.", "Tunnelling isn't calculated again for the mean values without four-phonon scattering and with one isotope of each element, but is held at 0.30 W/(m K).", "By the fitted force constants, the lowest optical mode at Γ is 72 cm⁻¹, with 53% of its kinetic energy on Rb, 30% on W and 10% on Nd; and the lowest mode of the waves that double the cell, at q = (1/2, 1/2, 0), is 45 cm⁻¹, with 52% of its kinetic energy on W, 19% on Rb, 17% on O and 12% on Nd. A mode can be low because its atoms are heavy, so these shares needn't show which atom is held most loosely.", "A separate calculation of its harmonic spectrum, by frozen waves, found no imaginary mode at its own wavevectors."]}, "run_times": {"this_property": ["Drawing of randomly displaced supercells: 3 s on 4 vCPUs (AMD EPYC).", "Our DFT code, r²SCAN single point, 74 runs: from 8 s (96 atoms, 2 k-points) to 30 s (120 atoms, 6 k-points) on 16 vCPUs, summing to 17 min.", "Our DFT code, r²SCAN DFPT permittivity and Born charges with their ground state (24 atoms, 3×3×3 k-mesh, 4×4×4 k-mesh for the field's response in a reduced basis): 3.4 min on 16 vCPUs (AMD EPYC).", "phono3py and FourPhonon, phonon Boltzmann transport with three-phonon scattering and randomly sampled four-phonon processes, after a fit of force constants to given forces (24 atoms, 250 three-phonon q-points): 8.4 min on 16 vCPUs (AMD EPYC).", "Together these used 7.7 vCPU-hours."]}}